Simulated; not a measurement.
{"formula": "CsMgInF6", "space_group": "Imma", "property": "refractive index and optical absorption", "method": {"name": "r²SCAN by independent particles, moved to HSE06's gap, without excitons, local fields, phonons or spin–orbit coupling", "program": "dft", "known_error": "In our tests on 54 crystals with direct gaps over 1.2 eV, it missed the refractive index measured below the gap by 3% on average, while Abbe numbers were about a quarter too high, and absorption near the edge was often only half the measured."}, "notes": ["The onsets rest on HSE06's gap, which is too narrow in such halides, and leave out excitons, which lower a real edge and so take back part of that error. In our tests on five, that gap lay from 1.5 eV under the measured edge of absorption to 0.3 above it.", "The remaining notes are on the crystal's structure and ground state.", "The gap of a halide in r²SCAN is typically 25 to 35% too narrow, by our tests."], "structure": {"cell": {"a": 7.405, "b": 7.711, "c": 10.607}, "sites": [["Cs", "4e", 0, 0.25, 0.5924], ["Mg", "4c", 0.25, 0.25, 0.25], ["In", "4a", 0, 0, 0], ["F", "4e", 0, 0.25, 0.3007], ["F", "4e", 0, 0.25, 0.9172], ["F", "16j", 0.206, 0.0658, 0.1208]], "relaxed_in": "r²SCAN", "starting_structure": "a calculated one from the Materials Project"}, "values": {"refractive_index_at_long_wavelengths": 1.44, "electronic_permittivity": 2.07, "refractive_index_at_589_nm": 1.45, "refractive_index_at_589_nm_by_polarisation": {"along a": 1.45, "along b": 1.44, "along c": 1.44}, "birefringence_at_long_wavelengths": 0.011, "birefringence_at_589_nm": 0.011, "abbe_number": 87, "onset_of_direct_absorption_at_1_per_μm_eV": 7.27, "onset_above_band_gap_eV": 0.34, "onset_of_direct_absorption_at_10_per_μm_eV": 8.35, "direct_absorption_at_589_nm_per_μm": 0, "efficiency_of_an_ideal_solar_cell_0.5_μm_thick_by_direct_absorption_percent": 0.0}, "ground_state": {"method": "r²SCAN", "program": "dft", "energy_above_hull_meV_per_atom": 0, "magnetic_order": "none"}, "notes_on_the_results": {"notes": ["Every transition is moved up by 1.39 eV, which makes the least direct gap 7.03 eV, as in HSE06. The band gap in HSE06 is 6.94 eV, and without phonons nothing is absorbed between the two.", "The transition across r²SCAN's least direct gap, at Γ, is forbidden or nearly so: its Kane energy 2|p|²/m is under 0.01 eV. The first transition at that point whose mean Kane energy is 1 eV or more lies 0.63 eV higher.", "Some polarisation reaches 1 per μm at 7.20 eV, and at 7.62 eV all of them do, a spread of 0.42 eV. By axis, it is first reached at 7.62 eV along a, 7.20 eV along b and 7.27 eV along c.", "Up to 14 eV, the mean ε₂, smoothed by 0.1 eV, has peaks of 0.78 at 9.0 eV and 1.5 at 12.4 eV."]}, "run_times": {"this_property": ["HSE06 single point with band energies (18 atoms, 16 k-points, bands at 4 k-points): 18 s on 16 vCPUs (Intel Xeon).", "r²SCAN single point with independent-particle optics (18 atoms, 72 k-points, 36-point k-mesh for the optics, 140 bands, k·p interpolation between the k-points): 58 s on 4 vCPUs (Intel Xeon).", "r²SCAN single point with independent-particle optics (18 atoms, 72 k-points, 1 k-point for the optics, 42 empty bands): 31 s on 4 vCPUs (Intel Xeon).", "Together these used 11 vCPU-minutes."]}}